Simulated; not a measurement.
{"formula": "Dy2O3", "space_group": "Ia-3", "property": "a dopant's or impurity's charge states, levels and formation energy", "of": {"defect": "Ti on Dy's site", "site": ["Dy", "8a", 0, 0, 0]}, "series": ["Guests on Dy's site in Dy2O3 (Ia-3)", "Ti on Dy's site in different crystals"], "results": {"r²SCAN": {"method": {"name": "r²SCAN supercell at one k-point, searched from several starting structures in PBEsol, corrected for its size, and set against HSE06's band edges, with the energies of the states that are stable or nearly so from a larger supercell of 160 atoms", "program": "VASP 6.6.1 for the supercells and the alignment of the band edges, and our DFT code for the host's permittivities, gap in HSE06 and competing phases, with our own scripts for the search, the relaxations and the size correction", "known_error": "As it's run here, against 45 measured levels of 3d metals on a site (19 in Si or Ge), this method was 0.21 eV off on average, or 17% of the gap (101% at worst), and mostly too high, where guessing mid-gap is 24% off. Any that it didn't find in the gap (8) count as at its edge. That missed our pass mark, since it often mistook the change from one guest to another. As it's run here, 30 levels of 3d metals were 0.19 eV from measured ones on average, or 22% of their mean depth, and mostly too high. Any that it didn't find in the gap (1) count as at its edge. The tests of the method as it's run here weren't blind: the calculation, and our rules for which values count, were refined after results on those cases had been seen, though nothing was fitted to them. With earlier builds and no larger supercell, a blind test passed our mark on 28 levels of Ti to Cu, nearly all in tetrahedral semiconductors, whose depths were 0.18 eV from measured ones on average (21% of the mean depth), though both in gaps of over 3.5 eV were 0.8 eV too high. Formation energies were checked only for 8 interstitial 3d metals in Si, and were 0.43 eV (16%) from measured ones on average, and mostly too low.", "formation_energies": "They are VASP's, all lowered by 0.28 eV, which is our DFT code's difference from it on single points at a charge of +1, each with its own elements. That is because VASP's PAW files here are lighter. For these runs in our DFT code, VASP's structures were stretched evenly by 0.67% in length, to its own lattice for this crystal."}, "values": {"host_band_gap_in_HSE06_eV": 5.45, "stable_charges": [1, 0, -1], "transition_levels": [{"charges": "+1/0", "above_valence_band_eV": 3.95, "below_conduction_band_eV": 1.5}, {"charges": "0/-1", "above_valence_band_eV": 5.24, "below_conduction_band_eV": 0.21}], "formation_energy_with_fermi_level_at_valence_band_top_eV": {"+1": -3.0, "0": 0.95, "-1": 6.19}, "formation_energy_with_fermi_level_in_mid_gap_eV": -0.27, "growth_for_these_energies": {"favours_the_defect": "most", "chemical_potentials_from_elements_at_0_K_eV": {"Ti": -0.62, "Dy": -1.96}, "in_equilibrium_with": ["solid TiO from the Materials Project", "solid Dy₂TiO₅ from the Materials Project"]}, "unpaired_electrons_outside_4f_shells": {"+1": 0, "0": 1, "-1": 2}, "capture_of_a_carrier": {"charge_before": 0, "captures": "hole", "zero_phonon_line_eV": 3.95, "relaxation_energy_eV": 1.07, "mean_phonon_energy_meV": 61, "huang_rhys_factor": 17.5, "classical_barrier_to_nonradiative_capture_eV": 1.94, "emission_peak_if_radiative_eV": 2.88, "emission_width_at_300_K_eV": 0.66}}, "bader_charges": {"method": "Bader's partition of r²SCAN's density in our DFT code, on VASP's structures and spins, in units of e. They are usually much smaller than formal charges. For these runs in our DFT code, VASP's structures were stretched evenly by 0.67% in length, to its own lattice for this crystal.", "by_the_cell's_charge": {"+1": {"guest": 2.36, "atom_that_it_replaces": 2.17, "nearest_neighbours": [{"element": "O", "count": 6, "mean_charge": -1.38, "in_the_perfect_crystal": -1.44}]}, "0": {"guest": 2.03, "atom_that_it_replaces": 2.17, "nearest_neighbours": [{"element": "O", "count": 6, "mean_charge": -1.42, "in_the_perfect_crystal": -1.44}]}, "−1": {"guest": 1.61, "atom_that_it_replaces": 2.17, "nearest_neighbours": [{"element": "O", "count": 6, "mean_charge": -1.44, "in_the_perfect_crystal": -1.44}]}}}, "second_code": {"method": "Our DFT code repeated the stable states in r²SCAN as single points on VASP's structures and spins, with its own PAW files and its own energies of the elements. It then searched each for a lower electronic state, with the spin free and the atoms held. The structures, the band edges, any change in a larger supercell and any hydrogen-like estimate are taken from the first calculation, so those aren't checked. For these runs in our DFT code, VASP's structures were stretched evenly by 0.67% in length, to its own lattice for this crystal.", "levels_above_valence_band": {"(+1/0)": {"VASP_eV": 3.95, "dft_eV": 3.94, "difference_as_percent_of_the_gap": -0.1}, "(0/−1)": {"VASP_eV": 5.24, "dft_eV": 5.25, "difference_as_percent_of_the_gap": 0.2}}, "formation_energy_from_the_elements_in_mid_gap": {"dft_eV": 1.07, "difference_as_percent": -20.9}, "search_by_charge": {"+1": "It found no state more than 0.05 eV lower.", "0": "It found no state more than 0.05 eV lower.", "−1": "It found no state more than 0.05 eV lower."}}, "g0w0": {"method": "Our DFT code ran G₀W₀ from r²SCAN, without spin–orbit coupling, on the host's own cell, with a k-mesh of 2×2×2, and on the defect's closed shells, with the supercell's 80 sites and one k-point. A closed shell's quasiparticle gives the level with the atoms held, and our own code corrects that for the cell's size, taking its charge as a point. VASP's energy of the relaxation that follows is added where an electron leaves, and subtracted where one arrives. A level that takes several electrons at once is the mean of its steps. These levels weren't converged in the cell's size or checked against measurements, and a d or f level can depend strongly on the functional from which G₀W₀ starts.", "host's_gap_eV": 5.9, "levels": {"(+1/0)": {"r²SCAN's_level_as_percent_of_HSE06's_gap": 72, "G₀W₀'s_level_above_its_valence_band_eV": 3.89, "as_percent_of_its_gap": 66, "steps": [{"from_charge": 1, "to_charge": 0, "G₀W₀'s_level_with_the_atoms_held_eV": 4.88, "r²SCAN's_relaxation_energy_eV": 1.0, "change_in_a_larger_supercell_eV": 0.01}]}}}}, "HSE06": {"method": {"name": "HSE06 supercell at one k-point, with the atoms relaxed from where r²SCAN left them after a search in PBEsol, and corrected for its size, with r²SCAN's changes of energy in a larger supercell of 160 atoms", "program": "Our DFT code, after the semilocal runs in VASP 6.6.1, with our own scripts for the search, the relaxations and the size correction", "known_error": "As it's run here, against 45 measured levels of 3d metals on a site (19 in Si or Ge), this method was 0.18 eV off on average, or 16% of the gap (101% at worst), where guessing mid-gap is 24% off. Any that it didn't find in the gap (7) count as at its edge. That missed our pass mark, since it often mistook the change from one guest to another. As it's run here, 30 levels of 3d metals were 0.18 eV from measured ones on average, or 21% of their mean depth. Any that it didn't find in the gap (5) count as at its edge. The tests of the method as it's run here weren't blind: the calculation, and our rules for which values count, were refined after results on those cases had been seen, though nothing was fitted to them."}, "values": {"host_band_gap_eV": 5.46, "stable_charges": [1, 0, -1], "transition_levels": [{"charges": "+1/0", "above_valence_band_eV": 3.71, "below_conduction_band_eV": 1.75}, {"charges": "0/-1", "above_valence_band_eV": 5.36, "below_conduction_band_eV": 0.1}], "capture_of_a_carrier": {"charge_before": 0, "captures": "hole", "zero_phonon_line_eV": 3.71, "relaxation_energy_eV": 1.2, "mean_phonon_energy_meV": 64, "huang_rhys_factor": 18.7, "classical_barrier_to_nonradiative_capture_eV": 1.31, "emission_peak_if_radiative_eV": 2.51, "emission_width_at_300_K_eV": 0.71}}}, "DD-RSH-CAM": {"method": {"name": "DD-RSH-CAM supercell at one k-point, with the atoms relaxed from where r²SCAN left them after a search in PBEsol, and corrected for its size, with r²SCAN's changes of energy in a larger supercell of 160 atoms", "program": "Our DFT code, after the semilocal runs in VASP 6.6.1, with our own scripts for the search, the relaxations and the size correction", "known_error": "As it's run here, against 42 measured levels of 3d metals on a site (19 in Si or Ge), this method was 0.23 eV off on average, or 19% of the gap (89% at worst), where guessing mid-gap is 24% off. Any that it didn't find in the gap (7) count as at its edge. That missed our pass mark, since it often mistook the change from one guest to another. It gave no value for 3 more. As it's run here, 27 levels of 3d metals were 0.44 eV from measured ones on average, or 51% of their mean depth. We count that as a miss. Any that it didn't find in the gap (7) count as at its edge. It gave no value for 3 more, which may be the harder ones. The tests of the method as it's run here weren't blind: the calculation, and our rules for which values count, were refined after results on those cases had been seen, though nothing was fitted to them."}, "values": {"host_band_gap_eV": 6.73, "stable_charges": [1, 0, -1], "transition_levels": [{"charges": "+1/0", "above_valence_band_eV": 4.38, "below_conduction_band_eV": 2.34}, {"charges": "0/-1", "above_valence_band_eV": 6.37, "below_conduction_band_eV": 0.36}], "capture_of_a_carrier": {"charge_before": 0, "captures": "hole", "zero_phonon_line_eV": 4.38, "relaxation_energy_eV": 1.27, "mean_phonon_energy_meV": 67, "huang_rhys_factor": 19.0, "classical_barrier_to_nonradiative_capture_eV": 1.9, "emission_peak_if_radiative_eV": 3.11, "emission_width_at_300_K_eV": 0.74}}}}, "formation_energy_from_the_elements_in_mid_gap": {"about": "The guest comes from its element at 0 K, and any atom that it replaces returns to its own, so no compound limits their chemical potentials. The Fermi level is in the middle of HSE06's gap, and each method has its own lowest charge there. The elements have r²SCAN's structures and magnetic orders in each method, but for weak moments and moves worth under 0.05 eV, and any change that r²SCAN found in a larger supercell is added in each. Unless it's noted otherwise, the r²SCAN and rev-vdW-DF2 values are VASP's, shifted by our DFT code's difference from it on single points in r²SCAN. The HSE06 value comes from the same code and supercells as its levels, with no dispersion forces. The rev-vdW-DF2 value comes from single points in VASP on r²SCAN's structures and spins, at each charge within 0.5 eV of the lowest in r²SCAN. HSE06's and rev-vdW-DF2's formation energies haven't been checked against measurements. The shift of VASP's values is 0.28 eV downwards. The 4f electrons of Dy are held in the core, in the metal too, which may move all these values alike by some tenths of an eV.", "r²SCAN": {"program": "VASP, shifted towards our DFT code", "charge": 1, "energy_eV": 1.07}, "HSE06": {"no_value": "It isn't settled in this method."}, "rev-vdW-DF2": {"program": "VASP, shifted towards our DFT code", "charge": 1, "energy_eV": 1.01}, "agreement": {"on_the_sign": "they agree", "spread_eV": 0.06, "spread_as_percent_of_the_mean_size": 6}}, "explaining_quantities": {"about": "These are for the first supercell, and the charges that came out stable, except those whose energy is only an estimate. Each functional relaxes from the last one's structure, and stops once it's predicted to gain under 8 meV more (16 in r²SCAN, after its first step), so distances may be a few hundredths of an Å off its own minimum, or still the last one's. One k-point can split bonds that should be equal, by as much as 6% for a soft centre in a narrow gap, and so a splitting of that size doesn't show a real distortion. A guest's move off its site may be false too. Orbitals are Kohn–Sham ones at the supercell's one k-point, which misses the band edges, and count from that functional's own valence-band top with no correction for the cell's charge, so they aren't transition levels. The nearest atoms needn't all be bonded.", "host_band_edges_on_r²SCAN's_structure_with_the_mean_potentials_aligned": {"r²SCAN": {"valence_band_top_eV": 0.0, "conduction_band_bottom_eV": 4.52}, "HSE06": {"valence_band_top_eV": -0.75, "conduction_band_bottom_eV": 4.7}}, "host_static_permittivity_in_r²SCAN_principal_values": [12.7, 12.7, 12.7], "r²SCAN": {"moments_and_shares": "within VASP's atomic spheres", "nearest_atoms_of_the_replaced_atom_Å": {"O": [2.28, 2.28, 2.28, 2.28, 2.28, 2.28]}, "by_charge": {"+1": {"no_atom_moved_in_this_functional": true, "nearest_atoms_Å": {"O": [2.02, 2.02, 2.04, 2.04, 2.06, 2.07]}, "guest_off_its_site_Å": 0.02, "largest_move_of_a_host_atom_Å": 0.28, "the_cell's_moment_μB": 0, "highest_filled_orbital": {"eV": -0.07, "percent_on_the_guest": 0}, "lowest_empty_orbital": {"eV": 3.47, "percent_on_the_guest": 85}}, "0": {"no_atom_moved_in_this_functional": true, "nearest_atoms_Å": {"O": [2.14, 2.14, 2.14, 2.14, 2.15, 2.15]}, "guest_off_its_site_Å": 0.0, "largest_move_of_a_host_atom_Å": 0.15, "the_cell's_moment_μB": 1, "moment_on_the_guest_μB": 0.88, "highest_filled_orbital": {"eV": 3.29, "percent_on_the_guest": 86}, "lowest_empty_orbital": {"eV": 4.41, "percent_on_the_guest": 87}}, "-1": {"nearest_atoms_Å": {"O": [2.26, 2.26, 2.27, 2.27, 2.29, 2.29]}, "guest_off_its_site_Å": 0.0, "largest_move_of_a_host_atom_Å": 0.05, "the_cell's_moment_μB": 2, "moment_on_the_guest_μB": 1.56, "highest_filled_orbital": {"eV": 4.4, "percent_on_the_guest": 88}, "lowest_empty_orbital": {"eV": 4.93, "percent_on_the_guest": 3}}}}, "HSE06": {"moments_and_shares": "Hirshfeld's and Voronoi's, in our DFT code", "nearest_atoms_of_the_replaced_atom_Å": {"O": [2.28, 2.28, 2.28, 2.28, 2.28, 2.28]}, "by_charge": {"+1": {"nearest_atoms_Å": {"O": [1.99, 2.0, 2.01, 2.02, 2.03, 2.04]}, "guest_off_its_site_Å": 0.02, "largest_move_of_a_host_atom_Å": 0.3, "the_cell's_moment_μB": 0, "highest_filled_orbital": {"eV": -0.08, "percent_on_the_guest": 0}, "lowest_empty_orbital": {"eV": 4.94, "percent_on_the_guest": 76}}, "0": {"nearest_atoms_Å": {"O": [2.12, 2.12, 2.12, 2.13, 2.13, 2.14]}, "guest_off_its_site_Å": 0.0, "largest_move_of_a_host_atom_Å": 0.17, "the_cell's_moment_μB": 1, "moment_on_the_guest_μB": 0.89, "highest_filled_orbital": {"eV": 2.84, "percent_on_the_guest": 79}, "lowest_empty_orbital": {"eV": 5.78, "percent_on_the_guest": 1}}, "-1": {"nearest_atoms_Å": {"O": [2.25, 2.25, 2.25, 2.25, 2.28, 2.28]}, "guest_off_its_site_Å": 0.0, "largest_move_of_a_host_atom_Å": 0.06, "the_cell's_moment_μB": 2, "moment_on_the_guest_μB": 1.65, "highest_filled_orbital": {"eV": 4.33, "percent_on_the_guest": 81}, "lowest_empty_orbital": {"eV": 5.88, "percent_on_the_guest": 1}}}}, "DD-RSH-CAM": {"moments_and_shares": "Hirshfeld's and Voronoi's, in our DFT code", "nearest_atoms_of_the_replaced_atom_Å": {"O": [2.28, 2.28, 2.28, 2.28, 2.28, 2.28]}, "by_charge": {"+1": {"nearest_atoms_Å": {"O": [1.98, 1.98, 2.0, 2.0, 2.01, 2.02]}, "guest_off_its_site_Å": 0.02, "largest_move_of_a_host_atom_Å": 0.31, "the_cell's_moment_μB": 0, "highest_filled_orbital": {"eV": -0.07, "percent_on_the_guest": 0}, "lowest_empty_orbital": {"eV": 6.82, "percent_on_the_guest": 54}}, "0": {"nearest_atoms_Å": {"O": [2.11, 2.11, 2.11, 2.12, 2.12, 2.12]}, "guest_off_its_site_Å": 0.0, "largest_move_of_a_host_atom_Å": 0.18, "the_cell's_moment_μB": 1, "moment_on_the_guest_μB": 0.9, "highest_filled_orbital": {"eV": 2.29, "percent_on_the_guest": 77}, "lowest_empty_orbital": {"eV": 7.1, "percent_on_the_guest": 0}}, "-1": {"nearest_atoms_Å": {"O": [2.26, 2.26, 2.26, 2.26, 2.27, 2.28]}, "guest_off_its_site_Å": 0.0, "largest_move_of_a_host_atom_Å": 0.06, "the_cell's_moment_μB": 2, "moment_on_the_guest_μB": 1.71, "highest_filled_orbital": {"eV": 4.17, "percent_on_the_guest": 80}, "lowest_empty_orbital": {"eV": 7.18, "percent_on_the_guest": 1}}}}}, "structure": {"host": {"relaxed_in": "r²SCAN", "relaxed_by": "VASP 6.6.1", "cell": {"a": 10.599}, "sites": [["Dy", "8a", 0, 0, 0], ["Dy", "24d", 0.2823, 0, 0.25], ["O", "48e", 0.0986, 0.1412, 0.6295]], "starting_structure": "a calculated one from the Materials Project"}, "defect_in_r²SCAN": {"supercell_vectors_Å": [[0.0, 0.0, -10.599], [0.0, 10.599, 0.0], [10.599, 0.0, 0.0]], "the_16_nearest_atoms_from_the_guest_by_charge_Å": {"+1": [["O", -0.84, 1.33, 1.26], ["O", 1.34, 1.26, -0.84], ["O", 1.27, -0.86, 1.34], ["O", -1.28, 0.84, -1.36], ["O", -1.36, -1.29, 0.85], ["O", 0.85, -1.37, -1.29], ["Dy", -2.62, 2.24, 0.01], ["Dy", -2.26, -0.04, 2.61], ["Dy", -0.03, 2.6, -2.26], ["Dy", 2.25, 0.0, -2.62], ["Dy", 0.02, -2.63, 2.24], ["Dy", 2.61, -2.27, -0.03], ["Dy", 2.64, 2.97, 0.03], ["Dy", 0.04, 2.63, 2.98], ["Dy", 2.98, 0.03, 2.63], ["Dy", -2.98, -0.05, -2.65]], "0": [["O", -1.31, 0.95, -1.4], ["O", 1.31, -0.95, 1.4], ["O", -1.4, -1.31, 0.95], ["O", 1.4, 1.31, -0.95], ["O", -0.96, 1.4, 1.32], ["O", 0.96, -1.41, -1.32], ["Dy", -2.27, -0.02, 2.61], ["Dy", -2.61, 2.27, 0.02], ["Dy", 0.02, -2.61, 2.27], ["Dy", -0.02, 2.61, -2.27], ["Dy", 2.27, 0.01, -2.61], ["Dy", 2.61, -2.27, -0.02], ["Dy", 0.02, 2.63, 2.97], ["Dy", 2.97, 0.02, 2.63], ["Dy", -2.97, -0.02, -2.63], ["Dy", 2.63, 2.97, 0.02]], "-1": [["O", -1.37, 1.03, -1.47], ["O", 1.37, -1.04, 1.47], ["O", -1.48, -1.37, 1.03], ["O", 1.48, 1.37, -1.04], ["O", -1.06, 1.49, 1.38], ["O", 1.06, -1.5, -1.38], ["Dy", -2.27, 0.0, 2.61], ["Dy", 2.27, 0.0, -2.61], ["Dy", 0.01, -2.61, 2.27], ["Dy", -0.01, 2.61, -2.27], ["Dy", -2.62, 2.28, 0.01], ["Dy", 2.62, -2.28, -0.01], ["Dy", 2.62, 2.97, 0.01], ["Dy", 2.97, 0.01, 2.62], ["Dy", 0.0, 2.63, 2.96], ["Dy", -2.62, -2.97, -0.01]]}}}, "notes": {"on all the methods": ["Charges from +1 to −1 were calculated, in a supercell of 80 atoms whose images lie 10.6 Å apart. There, at one mean-value k-point, away from Γ, VASP relaxed 68 defect structures with PBEsol, and then, with r²SCAN, the best at each charge that the defect held. A relaxation stops, often at its first step in the second functional, once it is predicted to gain under 4 meV more in the first or 8 meV in the second (16 after its first step), and that gain is counted. One that runs out of steps may have up to 50 meV left. The size correction (after Kumagai and Oba) uses a static permittivity of 12.7. Of the structures in PBEsol, 28 began from random distortions on the reported site, at charges of +1, 0 and −1, and one of these came to no usable end. Where PBEsol left other forms near the best there, the lowest few were relaxed in r²SCAN too. That stage found no clearly lower state that is counted. Each of two sites of Dy had its own search through the charges. The numbers here are for the site Dy1, on which the defect costs least in r²SCAN, to within 0.05 eV, at a charge of 0.", "The levels on the other site are only for information, and are from r²SCAN's energies in the first supercell, counted from HSE06's valence-band top. On Dy2 it costs 0.04 eV more in mid-gap, and has (+1/0) at 4.13 eV; (0/−1) at 5.17 eV; (−1/−2) at 5.37 eV.", "Only the nearest neighbours are listed, so longer bonds may be left out.", "An element's sites are numbered in the order in which the structure lists them.", "Every value leaves out spin–orbit coupling, which in r²SCAN narrows the host's gap by 0.02 eV (0%).", "The host was relaxed with its symmetry kept. On a coarser k-mesh that both codes took, VASP's gap with the supercell's PAW files differs from our DFT code's in HSE06 by +0.041 eV (+0.7%), and in DD-RSH-CAM by +0.044 eV (+0.7%). The conduction-band bottom is set by our DFT code's gap, so depths below it from VASP's cells would change by as much against VASP's own.", "DD-RSH-CAM's share of exact exchange comes from the electronic permittivity in r²SCAN, and wasn't made self-consistent. Fitted to the screening in the random-phase approximation on r²SCAN's bands, its inverse range is 1.41 Å⁻¹.", "The search can still miss a lower structure. In 91 settled defects of a random sample, twelve further random starting structures at each charge that they held lowered the least energy at some Fermi level by over 0.1 eV in 11, in r²SCAN's first supercell. The median of those falls was 0.4 eV (17% of the gap), and the largest 1.9 eV. Counting unstable charges too, 27 of 424 states fell by over 0.1 eV. This record's values include no such further random structures.", "Our DFT code ran the hybrids, and any G₀W₀, on VASP's lattice, where its own r²SCAN has this crystal under a pressure of 3.3 GPa. ", "To scale any error here, 0.1 eV is 1.8% of this crystal's gap in HSE06. The tests and other runs of ours that the methods' notes cite mostly used earlier builds of the programs."], "on r²SCAN": ["Aligned by the mean electrostatic potential, HSE06's valence-band top lies 0.75 eV below r²SCAN's, and its conduction-band bottom 0.18 eV above r²SCAN's, whose gap is 4.52 eV with the supercell's settings. The 4f electrons of Dy are held in the core, so any band edge, level or trapping that they would bring is left out. Unless it is said below, a deep level stays put while those edges move, so its depth changes by that edge's shift.", "With r²SCAN, VASP also relaxed the states that are stable or nearly so in a larger supercell, of 160 atoms whose images lie 15.0 Å apart, and corrected them likewise. That changed their energies by −0.01 eV at +1, 0.00 eV at 0 and +0.02 eV at −1. The results include those changes, while the structures and the relaxation that follows a capture are the first cell's. Any other charge takes the change of the nearest one that was repeated. Counting from the valence-band top, the first cell alone gave (+1/0) at 3.94 eV; (0/−1) at 5.22 eV.", "At a charge of +1, it has 6 O at 2.02 to 2.07 Å, where Dy had 6 O at 2.28 Å. At a charge of 0, with one unpaired electron and 97% of the atoms' spin on one Ti, it has 6 O at 2.14 Å, where Dy had 6 O at 2.28 Å. At a charge of −1, with two unpaired electrons and 93% of the atoms' spin on one Ti, it has 6 O at 2.26 to 2.29 Å, where Dy had 6 O at 2.28 Å.", "At a charge of 0 the defect can capture a hole from the valence-band top, which frees 3.95 eV. The atoms then move, by 1.7 amu^½ Å in mass-weighted distance, and give 1.07 eV to phonons, so the emission peaks at 2.88 eV. Of that relaxation, 0.32 eV is the correction for the cell's size, mostly for the ions' polarisation beyond it. The motion and its forces are only those within the cell. By the forces that set off that motion, the phonons' mean energy is 61 meV, and so the Huang–Rhys factor is 18. That makes the band 0.60 eV wide at half its height in the cold, and 0.66 eV at 300 K. The two states' parabolas cross 1.9 eV up, which is the classical barrier to capture without light. Any error in HSE06's gap passes into these energies. Stiff modes rule the phonons' mean energy, so the Huang–Rhys factor is a lower bound. This isn't the light of a transition within Ti's own d or f shells, which wasn't calculated. The hole is taken from its band's edge, though by this method it first traps itself in this crystal, by 0.48 eV, which would lower the zero-phonon line by as much. In our tests of an earlier version of this method in GaN, emission peaks were 0.15 to 0.9 eV too low, or 4 to 26% of its gap.", "Where Ti has a partly filled d or f shell, its levels are less sure, since r²SCAN misplaces such a shell.", "O₂ is taken as no richer than at 1000 K and 1 bar, and all else is at 0 K. With the Fermi level less than 3.00 eV above the valence-band top its energy is below zero, so it would form until it had pushed the Fermi level back.", "HSE06 often makes so wide a gap too narrow, by a few tenths of an eV or, in the widest, by over 2 eV, so levels may lie further from one edge or both than is given, and one just inside the true gap may be missed. The edges' error also passes into the formation energies of charged states, and of those with a shallow or localised carrier.", "The chemical potentials rest on energies at 0 K in r²SCAN, by our DFT code, of the elements, the host and any competing phases, each relaxed within its symmetry and searched for lower magnetic states in small cells. Those phases were picked from lists of known and predicted crystals by earlier calculations and learned potentials' estimates, so one may have been missed. Unmeasured cells that seem to be only the host with a little of the guest weren't counted.", "In our DFT code's runs too the 4f electrons of Dy were held in the core, which can put a potential that is counted from the metal some tenths of an eV off."], "on HSE06": ["Our DFT code then relaxed the perfect cell and three of the defect's structures in HSE06, on the same lattice. The perfect cell's atoms hardly moved. The valence-band top and the gap of 5.46 eV are HSE06's by our DFT code for the crystal's own cell, whose atoms were relaxed likewise, but on a k-mesh and with its symmetry kept. That widened the gap by 0.01 eV. The 4f electrons of Dy are held in the core, so any band edge, level or trapping that they would bring is left out.", "At each structure's end our DFT code searched for a lower electronic state, with the net spin free. The atoms were held in that search, so it can miss a state that is lower only once they have moved. For the states that count it found none more than 0.03 eV lower.", "With r²SCAN, VASP also relaxed the states that are stable or nearly so in a larger supercell, of 160 atoms whose images lie 15.0 Å apart, and corrected them likewise. That changed their energies by −0.01 eV at +1, 0.00 eV at 0 and +0.02 eV at −1. HSE06 wasn't run in that cell, and its energies at those charges are given the same changes. Any other charge takes the change of the nearest one that was repeated.", "As the Fermi level rises through the gap, the defect's charge goes from +1 to 0, then −1. (+1/0) lies 3.71 eV above the valence-band top and 1.75 eV below the conduction-band bottom. (0/−1) lies 5.36 eV above the valence-band top and 0.10 eV below the conduction-band bottom.", "Counting from the valence-band top, the study from r²SCAN's energies, in HSE06's gap of 5.45 eV on r²SCAN's structure, has (+1/0) at 3.95 eV; (0/−1) at 5.24 eV.", "At a charge of +1, it has 6 O at 1.99 to 2.04 Å, where Dy had 6 O at 2.28 Å. At a charge of 0, with one unpaired electron and 89% of the atoms' spin on one Ti, it has 6 O at 2.13 Å, where Dy had 6 O at 2.28 Å. At a charge of −1, with two unpaired electrons and 82% of the atoms' spin on one Ti, it has 6 O at 2.25 to 2.28 Å, where Dy had 6 O at 2.28 Å.", "The defect's own relaxation in HSE06 gained 0.04 eV at +1, 0.02 eV at 0 and 0.01 eV at −1.", "At a charge of 0 the defect can capture a hole from the valence-band top, which frees 3.71 eV. The atoms then move, by 1.7 amu^½ Å in mass-weighted distance, and give 1.20 eV to phonons, so the emission peaks at 2.51 eV. Of that relaxation, 0.32 eV is the correction for the cell's size, mostly for the ions' polarisation beyond it. The motion and its forces are only those within the cell. By the forces that set off that motion, the phonons' mean energy is 64 meV, and so the Huang–Rhys factor is 19. That makes the band 0.65 eV wide at half its height in the cold, and 0.71 eV at 300 K. The two states' parabolas cross 1.3 eV up, which is the classical barrier to capture without light. Any error in HSE06's gap passes into these energies. Stiff modes rule the phonons' mean energy, so the Huang–Rhys factor is a lower bound. This isn't the light of a transition within Ti's own d or f shells, which wasn't calculated. This hybrid's light, as it's calculated here, wasn't checked against measurement.", "Where Ti has a partly filled d or f shell, its levels are less sure, since its starting structures and spins come from semilocal functionals, and a hybrid too can misplace such a shell.", "The level (0/−1) lies so near the conduction-band bottom that the charge −1 may not be stable. HSE06 often makes so wide a gap too narrow, by a few tenths of an eV or, in the widest, by over 2 eV, so levels may lie further from one edge or both than is given, and one just inside the true gap may be missed."], "on DD-RSH-CAM": ["Our DFT code then relaxed the perfect cell and three of the defect's structures in DD-RSH-CAM, on the same lattice. The perfect cell's atoms hardly moved. The valence-band top and the gap of 6.73 eV are DD-RSH-CAM's by our DFT code for the crystal's own cell, whose atoms were relaxed likewise, but on a k-mesh and with its symmetry kept. That narrowed the gap by 0.01 eV. The 4f electrons of Dy are held in the core, so any band edge, level or trapping that they would bring is left out. DD-RSH-CAM's share of exact exchange falls from 100% at short range to 25% at long range, which is the inverse of the crystal's electronic permittivity, and is half way between at 0.3 Å.", "At each structure's end our DFT code searched for a lower electronic state, with the net spin free. The atoms were held in that search, so it can miss a state that is lower only once they have moved. For the states that count it found none more than 0.03 eV lower.", "With r²SCAN, VASP also relaxed the states that are stable or nearly so in a larger supercell, of 160 atoms whose images lie 15.0 Å apart, and corrected them likewise. That changed their energies by −0.01 eV at +1, 0.00 eV at 0 and +0.02 eV at −1. DD-RSH-CAM wasn't run in that cell, and its energies at those charges are given the same changes. Any other charge takes the change of the nearest one that was repeated.", "As the Fermi level rises through the gap, the defect's charge goes from +1 to 0, then −1. (+1/0) lies 4.38 eV above the valence-band top and 2.34 eV below the conduction-band bottom. (0/−1) lies 6.37 eV above the valence-band top and 0.36 eV below the conduction-band bottom.", "Counting from the valence-band top, the study from r²SCAN's energies, in HSE06's gap of 5.5 eV, has (+1/0) at 3.95 eV; (0/−1) at 5.24 eV. That puts (+1/0) 1.50 eV and (0/−1) 0.21 eV below HSE06's conduction-band bottom.", "At a charge of +1, it has 6 O at 1.98 to 2.02 Å, where Dy had 6 O at 2.28 Å. At a charge of 0, with one unpaired electron and 90% of the atoms' spin on one Ti, it has 6 O at 2.12 Å, where Dy had 6 O at 2.28 Å. At a charge of −1, with two unpaired electrons and 86% of the atoms' spin on one Ti, it has 6 O at 2.26 Å, where Dy had 6 O at 2.28 Å.", "The defect's own relaxation in DD-RSH-CAM gained 0.10 eV at +1, 0.03 eV at 0 and 0.01 eV at −1.", "At a charge of 0 the defect can capture a hole from the valence-band top, which frees 4.38 eV. The atoms then move, by 1.6 amu^½ Å in mass-weighted distance, and give 1.27 eV to phonons, so the emission peaks at 3.11 eV. Of that relaxation, 0.33 eV is the correction for the cell's size, mostly for the ions' polarisation beyond it. The motion and its forces are only those within the cell. By the forces that set off that motion, the phonons' mean energy is 67 meV, and so the Huang–Rhys factor is 19. That makes the band 0.69 eV wide at half its height in the cold, and 0.74 eV at 300 K. The two states' parabolas cross 1.9 eV up, which is the classical barrier to capture without light. Any error in DD-RSH-CAM's gap passes into these energies. Stiff modes rule the phonons' mean energy, so the Huang–Rhys factor is a lower bound. This isn't the light of a transition within Ti's own d or f shells, which wasn't calculated. This hybrid's light, as it's calculated here, wasn't checked against measurement.", "Where Ti has a partly filled d or f shell, its levels are less sure, since its starting structures and spins come from semilocal functionals, and a hybrid too can misplace such a shell.", "In our tests on oxides of Zn, Cd or main-group metals, DD-RSH-CAM's gap was usually wider than the measured one, in nine of them by 0.7 eV on average. So this gap may be too wide, and levels may lie nearer one edge or both than is given."]}, "run_times": ["HSE06 single point, with a search for lower states, in our DFT code, 2 runs (80 atoms): 199 to 390 s each on 8 vCPUs (AMD EPYC).", "HSE06 relaxation, with a search for lower states, in our DFT code, 4 runs (80 atoms): 262 to 5,432 s each on 8 vCPUs (AMD EPYC, Intel Xeon).", "HSE06 band edges of the host in our DFT code (40 atoms): 62 s on 16 vCPUs (AMD EPYC).", "HSE06 relaxation of the host's own cell in our DFT code (40 atoms): 125 s on 8 vCPUs (AMD EPYC).", "HSE06 band edges of the host in our DFT code (40 atoms): 200 s on 8 vCPUs (Intel Xeon).", "DD-RSH-CAM single point, with a search for lower states, in our DFT code, 2 runs (80 atoms): 251 to 574 s each on 8 vCPUs (AMD EPYC).", "DD-RSH-CAM relaxation, with a search for lower states, in our DFT code, 4 runs (80 atoms): 232 to 9,928 s each on 8 vCPUs (AMD EPYC, Intel Xeon).", "DD-RSH-CAM band edges of the host in our DFT code (40 atoms): 78 s on 16 vCPUs (AMD EPYC).", "DD-RSH-CAM relaxation of the host's own cell in our DFT code (40 atoms): 244 s on 8 vCPUs (AMD EPYC).", "DD-RSH-CAM band edges of the host in our DFT code (40 atoms): 572 s on 8 vCPUs (Intel Xeon).", "HSE06 single point of a reference in our DFT code, 2 runs (2 atoms): 31 to 37 s each on 8 vCPUs (AMD EPYC).", "r²SCAN single point, with a search for lower states, in our DFT code, 4 runs (80 atoms): 59 to 380 s each on 8 vCPUs (AMD EPYC, Intel Xeon).", "r²SCAN single point of a reference in our DFT code, 2 runs (2 atoms): 4 to 6 s each on 8 vCPUs (AMD EPYC).", "G₀W₀ of the host in our DFT code (40 atoms): 27 s on 16 vCPUs (Intel Xeon).", "G₀W₀ of a doped supercell in our DFT code (80 atoms): 109 s on 16 vCPUs (AMD EPYC)."]}